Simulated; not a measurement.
{"formula": "HfZrNi4In2", "space_group": "P-6m2", "property": "orbital make-up of the electronic states", "method": {"name": "r²SCAN, with Löwdin's projections of the states", "program": "our DFT code", "known_error": "In our tests on 61 crystals, our DFT code and VASP agreed within 0.05 eV on a centre and 1 point on a share nine times in ten, but another choice of orbitals often changes a share by 10 to 60% of itself, and typically moves a centre by 0.1 eV, or by 0.3 for an early metal's d and 0.7 for a metal's p."}, "notes": ["Our DFT code projects the states on free atoms' orbitals, made orthogonal by Löwdin's method, and our own script averages over energy, so counts and shares are approximate.", "A shell's centre is the mean energy of the middle 80% of its filled states, over all its element's atoms, and its marks are the means around their 10% and 90% points. Its count includes its share of the bonds, so a formally empty shell has one too.", "Energies are from the Fermi level, and states are counted down to −12 eV, or −17 for Hf 5d, Zr 4d, In 5s and In 5p. A shell may have gaps between its marks, so its centre is a mean and needn't be a level. Weight in a distant band can pull a mark far out, and the centre too.", "Densities of states are of both spins, and are converged to about 5%, except beside narrow peaks and in dips. Those at the Fermi level are averaged over about 0.1 eV, so beside a steep edge they take in its tail.", "The rest of the states lies in shells that aren't named, such as most elements' outer s, or in no orbital, as between the atoms. Most metals' empty p shells aren't projected on, so their neighbours' counts and shares take in part of that weight.", "These states are calculated without spin–orbit coupling, which would split Hf 5d and In 5p."], "structure": {"cell": {"a": 4.274, "c": 7.975}, "sites": [["Hf", "1a", 0, 0, 0], ["Zr", "1d", "1/3", "2/3", 0.5], ["Ni", "2g", 0, 0, 0.34], ["Ni", "2h", "1/3", "2/3", 0.157], ["In", "2i", "2/3", "1/3", 0.2489]], "relaxed_in": "r²SCAN", "starting_structure": "a calculated one from the Open Quantum Materials Database"}, "values": {"filled_shells": {"Hf 5d": {"electrons_per_atom": 3.0, "centre_eV": -2.43, "lower_mark_eV": -5.5, "upper_mark_eV": -0.4}, "Zr 4d": {"electrons_per_atom": 3.1, "centre_eV": -2.26, "lower_mark_eV": -5.0, "upper_mark_eV": -0.4}, "Ni 3d": {"electrons_per_atom": 8.8, "centre_eV": -1.91, "lower_mark_eV": -3.1, "upper_mark_eV": -0.9}, "In 5s": {"electrons_per_atom": 1.2, "centre_eV": -6.53, "lower_mark_eV": -8.3, "upper_mark_eV": -2.6}, "In 5p": {"electrons_per_atom": 2.5, "centre_eV": -3.06, "lower_mark_eV": -5.8, "upper_mark_eV": -0.4}}, "states_at_the_fermi_level_per_eV_per_atom": 0.6, "mean_states_per_eV_per_atom_in_ranges_from_the_fermi_level": {"−1.5 to 0 eV": 1.29, "−0.3 to 0 eV": 0.74, "0 to 0.3 eV": 0.46, "0 to 1.5 eV": 0.45}, "shares_at_the_fermi_level_percent": {"Ni 3d": 37, "In 5p": 21, "Zr 4d": 16, "Hf 5d": 14, "In 5s": 1, "the rest": 10}, "states_at_the_fermi_level_per_eV_per_atom_of_its_element": {"Hf 5d": 0.68, "Zr 4d": 0.77, "Ni 3d": 0.45, "In 5s": 0.023, "In 5p": 0.51}}, "ground_state": {"method": "r²SCAN", "program": "our DFT code", "energy_above_hull_meV_per_atom": 40, "magnetic_order": "none"}, "notes_on_the_results": {"notes": ["Within 1.5 eV of the Fermi level the density of states, per eV and atom and averaged over about 0.1 eV, is highest (2.73) at −1.05 eV. It stays above half of that from −2.78 to −0.93 eV, which reaches beyond those 1.5 eV. Within 1.5 eV of the Fermi level it is lowest (0.24) at the upper end of that range."]}, "run_times": {"this_property": ["Our DFT code, r²SCAN single point with density of states (8 atoms, 500 k-points, 2,916-point k-mesh for the density of states): 79 s on 4 vCPUs (AMD EPYC)."]}}